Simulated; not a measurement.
{"material": "amorphous Si₆₈Ca₃₂ oxynitride with 58% N", "nominal_atomic_percent": {"Ca": 13.9, "N": 32.81, "O": 23.76, "Si": 29.54}, "how_its_cells_were_made": "The learned potential PET-MAD-S 1.6 cooled 6 melts of about 99 atoms (starting temperature 3900 to 4400 K) at 85 to 96 K/ps, with its pressure corrected to DFT's, to 45% of their starting temperature, and then to 300 K in a few ps. VASP, in r²SCAN+rVV10 without spin, then relaxed each glass's atoms and volume at 0 K. Springs kept the hot anions from pairing. So fast a quench leaves more disorder than a real glass has, and the composition may really crystallise or unmix.", "cell": "Number 1 of 6. One cell's values scatter about the glass's.", "atoms_in_the_cell": {"Ca": 14, "N": 32, "O": 24, "Si": 29}, "structure": {"method": "A learned potential's quench, last relaxed in r²SCAN+rVV10 by our DFT code.", "cubic_cell_side_angstrom": 10.811, "positions_angstrom": {"Ca": [[6.29, 7.44, 9.88], [9.37, 1.82, 9.36], [6.78, 0.18, 8.29], [3.09, 0.67, 8.01], [4.44, 4.16, 2.42], [2.37, 0.31, 1.77], [2.64, 7.21, 0.62], [7.35, 2.13, 2.66], [8.03, 4.01, 6.14], [4.71, 8.72, 6.58], [1.01, 3.96, 0.45], [5.33, 8.29, 2.46], [10.63, 6.05, 5.27], [8.63, 7.74, 7.46]], "N": [[7.23, 8.94, 1.19], [9.5, 4.96, 1.39], [3.52, 4.37, 8.44], [3.97, 6.27, 6.34], [2.24, 2.05, 6.4], [4.63, 1.39, 4.63], [6.01, 4.36, 7.29], [6.36, 8.39, 4.55], [8.47, 0.83, 0.91], [1.15, 5.82, 7.34], [2.13, 0.29, 4.32], [7.4, 1.94, 5.28], [7.82, 5.78, 10.59], [4.88, 1.77, 1.82], [2.77, 3.03, 3.74], [4.78, 2.81, 9.9], [8.92, 7.52, 5.14], [3.07, 4.87, 0.59], [9.69, 8.66, 2.78], [7.62, 6.71, 2.66], [10.78, 5.52, 9.62], [5.16, 1.75, 7.36], [10.7, 8.23, 8.75], [0.36, 9.46, 4.93], [8.33, 9.6, 9.6], [8.58, 10.25, 4.96], [6.7, 4.1, 1.45], [9.61, 7.56, 0.42], [10.42, 1.43, 5.37], [0.06, 0.25, 2.57], [6.03, 0.14, 10.58], [10.7, 3.11, 7.78]], "O": [[2.53, 6.92, 8.98], [10.63, 9.88, 0.27], [7.59, 3.19, 9.62], [6.48, 0.06, 3.37], [2.92, 8.22, 4.69], [1.59, 8.84, 1.82], [2.02, 5.75, 4.45], [2.69, 9.76, 6.66], [0.18, 1.92, 0.38], [0.62, 3.88, 5.31], [4.81, 9.6, 8.65], [9.11, 4.63, 4.09], [4.33, 6.35, 3.43], [9.39, 5.52, 7.24], [0.7, 4.4, 2.79], [9.61, 2.54, 2.58], [6.13, 10.54, 6.03], [3.6, 0.35, 10.51], [8.69, 0.88, 7.41], [4.46, 8.51, 0.2], [4.11, 10.13, 2.69], [6.3, 7.17, 7.55], [5.47, 5.24, 10.1], [6.69, 5.84, 5.27]], "Si": [[6.93, 9.95, 4.67], [8.77, 0.98, 5.8], [0.1, 9.43, 1.86], [5.74, 5.87, 6.68], [7.43, 7.07, 4.41], [4.96, 1.47, 0.17], [7.62, 10.31, 0.28], [3.38, 6.64, 4.68], [9.89, 4.14, 2.81], [5.85, 1.44, 5.83], [0.85, 6.89, 8.72], [4.98, 3.28, 8.06], [7.78, 5.37, 1.6], [6.84, 4.3, 10.49], [0.63, 2.53, 6.34], [9.97, 1.3, 1.5], [4.01, 4.39, 10.13], [1.67, 4.16, 4.1], [2.07, 9.57, 5.2], [2.88, 5.74, 7.68], [4.68, 9.9, 10.22], [2.95, 1.77, 4.88], [0.4, 0.33, 4.29], [9.52, 5.94, 10.76], [8.49, 8.0, 1.76], [4.94, 0.62, 3.09], [9.81, 8.85, 10.05], [9.6, 8.93, 4.49], [10.64, 4.76, 7.97]]}}, "density": {"method": "The volume that VASP's r²SCAN+rVV10 gave after the learned potential's quench.", "known_error": "It was 4% from the measured density (root mean square) in 45 oxide glasses and dense films.", "g_per_cm3": 2.9}, "thermal_conductivity": {"method": "Calculated by the harmonic theory of Allen and Feldman, in r²SCAN+rVV10 without spin, by our plane-wave PAW DFT code. That relaxed the cell's atoms again at its volume, to 0.003 eV/Å, and found its force constants by perturbation theory, at 500 eV and Γ. They were interpolated to 4×4×4 wavevectors, with the long-ranged forces of the Born charges. A mode's diffusivity sums its couplings to the others by the heat flux, and we gave that sum's delta function a Gaussian's standard deviation of 1.5 meV, which is four spacings of the lower half of the modes. The modes have Bose–Einstein statistics, and the structure is frozen at every temperature. Anharmonicity, the long free paths of sound waves, any electrons' heat and a film's interfaces are left out.", "known_error": "It usually reads low, and it failed its check on films. For about 55 bulk oxide glasses at room temperature, it gave a median 0.8 of the measured value, and 0.65 to 1.1 for eight in ten. About a quarter of those were measured as diffusivities, which we multiplied by our own heat capacities. For 19 oxide and nitride films the median was 0.8 too, but that range was 0.5 to 1.6, and it predicted the changes between one laboratory's films no better than assuming none. In–Zn and In–Ga–Zn oxides read 0.45 to 0.75, and no oxide of Hf or Zr could be checked. Other temperatures are nearly unchecked, and the cold values can be much lower still, as Si₃N₄'s was at 100 K.", "at_300_k_w_per_m_k": 0.956, "along_x_y_and_z_at_300_k_w_per_m_k": [0.978, 1.02, 0.873], "by_temperature_w_per_m_k": {"100 K": 0.435, "150 K": 0.637, "200 K": 0.779, "250 K": 0.881, "300 K": 0.956, "400 K": 1.06, "500 K": 1.12, "600 K": 1.15}}, "dielectric_response": {"method": "Perturbation theory in r²SCAN+rVV10 by our DFT code, on a shifted 2×2×2 mesh, with the ions' part from the harmonic modes at Γ. One soft mode can dominate that part in a cell.", "known_error": "These weren't themselves checked against measurements. In 356 oxide cells both constants were a median 2% above those of a method in VASP, whose static constant erred by about 25% against measured oxides. That one was 1.6 to 1.8 times too high for five of nine films with much La or Zr, and only 0.4 to 0.6 of the four highest measured constants, those of Nb₂O₅, SrTa₂O₆, LaLuO₃ and a bismuth borate.", "electronic_dielectric_constant": 3.44, "static_dielectric_constant": 8.59, "mean_born_charges_e": {"Ca": 2.39, "N": -2.33, "O": -1.99, "Si": 3.06}}, "run_times": ["r²SCAN+rVV10 relaxation, perturbation theory with a field and Allen–Feldman sums in our DFT code (99 atoms): 363 s on 16 vCPUs (AMD EPYC)."]}